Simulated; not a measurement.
{"formula": "Zr8C4O3", "space_group": "C2/m", "property": "orbital make-up of the electronic states", "method": {"name": "r²SCAN, with Löwdin's projections of the states", "program": "our DFT code", "known_error": "In our tests on 61 crystals, our DFT code and VASP agreed within 0.05 eV on a centre and 1 point on a share nine times in ten, but another choice of orbitals often changes a share by 10 to 60% of itself, and typically moves a centre by 0.1 eV, or by 0.3 for an early metal's d and 0.7 for a metal's p."}, "notes": ["Our DFT code projects the states on free atoms' orbitals, made orthogonal by Löwdin's method, and our own script averages over energy, so counts and shares are approximate.", "A shell's centre is the mean energy of the middle 80% of its filled states, over all its element's atoms, and its marks are the means around their 10% and 90% points. Its count includes its share of the bonds, so a formally empty shell has one too.", "What a shell has below the lowest energy that is counted, as in the 2s bands of N, O and F, is left out, so its count can be short.", "Energies are from the Fermi level, and states are counted down to −12 eV. A shell may have gaps between its marks, so its centre is a mean and needn't be a level. Weight in a distant band can pull a mark far out, and the centre too.", "Densities of states are of both spins, and are converged to about 5%, except beside narrow peaks and in dips. Those at the Fermi level are averaged over about 0.1 eV, so beside a steep edge they take in its tail.", "The rest of the states lies in shells that aren't named, such as most elements' outer s, or in no orbital, as between the atoms. Most metals' empty p shells aren't projected on, so their neighbours' counts and shares take in part of that weight."], "structure": {"cell": {"a": 9.28, "b": 9.328, "c": 6.559, "beta": 134.75}, "sites": [["Zr", "4g", 0, 0.2428, 0], ["Zr", "4h", 0, 0.2594, 0.5], ["Zr", "4i", 0.2472, 0, 0.0016], ["Zr", "4i", 0.2476, 0, 0.4841], ["C", "2a", 0, 0, 0], ["C", "2d", 0, 0.5, 0.5], ["C", "4e", 0.25, 0.25, 0], ["O", "2c", 0, 0, 0.5], ["O", "4f", 0.25, 0.25, 0.5]], "relaxed_in": "r²SCAN", "starting_structure": "a calculated one from the Alexandria database"}, "values": {"filled_shells": {"Zr 4d": {"electrons_per_atom": 2.8, "centre_eV": -3.53, "lower_mark_eV": -8.7, "upper_mark_eV": -0.7}, "C 2p": {"electrons_per_atom": 3.3, "centre_eV": -3.73, "lower_mark_eV": -4.9, "upper_mark_eV": -2.1}, "O 2p": {"electrons_per_atom": 4.9, "centre_eV": -7.02, "lower_mark_eV": -7.9, "upper_mark_eV": -5.7}}, "states_at_the_fermi_level_per_eV_per_atom": 0.34, "mean_states_per_eV_per_atom_in_ranges_from_the_fermi_level": {"−1.5 to 0 eV": 0.3, "−0.3 to 0 eV": 0.31, "0 to 0.3 eV": 0.35, "0 to 1.5 eV": 0.41}, "shares_at_the_fermi_level_percent": {"Zr 4d": 82, "C 2p": 8, "O 2p": 4, "the rest": 5}, "states_at_the_fermi_level_per_eV_per_atom_of_its_element": {"Zr 4d": 0.52, "C 2p": 0.1, "O 2p": 0.076}}, "ground_state": {"method": "r²SCAN", "program": "our DFT code", "energy_above_hull_meV_per_atom": 50, "magnetic_order": "none"}, "notes_on_the_results": {"notes": ["Within 1.5 eV of the Fermi level the density of states, per eV and atom and averaged over about 0.1 eV, is highest (0.51) at +1.10 eV. Within 1.5 eV of the Fermi level it is lowest (0.21) at −0.45 eV."]}, "run_times": {"this_property": ["Our DFT code, r²SCAN single point with density of states (15 atoms, 392 k-points, 2,016-point k-mesh for the density of states): 42 s on 16 vCPUs (AMD EPYC)."]}}